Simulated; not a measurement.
{"formula": "CaGeVO5", "space_group": "C2/c", "property": "electronic permittivity and Born charges", "method": {"name": "HSE06 perturbation theory, with the ions held, on the structure from r²SCAN+U (U = 1 eV on V), in its magnetic order", "program": "dft", "known_error": "In our tests of HSE06 on 15 magnetic insulators, beside four in which it gave no value or didn't finish, the electronic permittivity was typically 6% from the measured one, and no crystal's mean error was much over 10%, except in two compounds of Eu, whose values were 20 and 51% too high."}, "notes": ["The indices and the reflectance, at normal incidence, hold well below the gap and above the vibrations, and the polarisability is by Clausius and Mossotti's relation. A single permittivity is a mean over directions, and the single index and the reflectance follow from the mean electronic permittivity. The principal indices are listed lowest first, and the birefringence is their spread.", "Tensors have x along a and y in the plane of a and b, and a Born tensor is that of the atom at its site's listed position, with a row for each direction of the field. An element's sites are numbered in the structure's order.", "The remaining notes are on the crystal's structure and ground state.", "r²SCAN+U can choose the wrong magnetic order, or give one to a crystal that really has none.", "A U can give moments to a compound with one d electron that really has none, as it does the metal SrVO₃, and VO₂, whose ions really pair."], "caution": "Some of these results are doubtful; see the notes after them.", "values": {"electronic_permittivity": 4.32, "refractive_index": 2.08, "principal_refractive_indices": [1.968, 1.978, 2.274], "birefringence": 0.306, "reflectance_below_the_gap": 0.123, "electronic_polarisability_Å3_per_formula_unit": 11.9, "electronic_permittivity_tensor": [[4.02, 0, -0.42], [0, 3.91, 0], [-0.42, 0, 5.02]], "born_charges_e": [{"site": "Ca", "mean": 2.48, "tensor": [[2.56, 0, 0.16], [0, 2.64, 0], [0.17, 0, 2.26]]}, {"site": "Ge", "mean": 3.59, "tensor": [[3.35, 0, 0.75], [0, 4.0, 0], [-0.21, 0, 3.42]]}, {"site": "V", "mean": 6.3, "tensor": [[5.48, -0.28, -2.09], [0.42, 4.45, 0.06], [-1.31, 1.55, 8.97]]}, {"site": "O1", "mean": -3.5, "tensor": [[-2.15, 0, 2.33], [0, -1.67, 0], [2.43, 0, -6.67]]}, {"site": "O2", "mean": -2.16, "tensor": [[-1.72, 0.16, 0.17], [0.1, -2.75, -0.62], [0.19, -0.68, -2.02]]}, {"site": "O3", "mean": -2.28, "tensor": [[-2.9, -0.68, -0.74], [-0.72, -1.96, -0.32], [-0.73, -0.45, -1.97]]}]}, "structure": {"cell": {"a": 6.646, "b": 8.853, "c": 7.005, "beta": 113.39}, "sites": [["Ca", "4e", 0, 0.3284, 0.25], ["Ge", "4e", 0, 0.6831, 0.25], ["V", "4a", 0, 0, 0], ["O", "4e", 0, 0.0596, 0.25], ["O", "8f", 0.1081, 0.2069, 0.6053], ["O", "8f", 0.1898, 0.4426, 0.9208]], "relaxed_in": "r²SCAN+U (U = 1 eV on V)", "starting_structure": "a calculated one from the Alexandria database"}, "ground_state": {"method": "r²SCAN+U", "program": "dft", "energy_above_hull_meV_per_atom": 13, "magnetic_order": "antiferromagnetic"}, "notes_on_the_results": {"notes": ["Where the gap without exact exchange is narrow or closed, as it is here, HSE06's electronic permittivity can be far off.", "The structure's stability wasn't tested in HSE06. In r²SCAN+U a vibration at Γ is imaginary, at 244i cm⁻¹."]}, "run_times": {"this_property": ["HSE06 single point (32 atoms, 24 k-points, spin-polarised): 13 min on 16 vCPUs (AMD EPYC).", "HSE06 DFPT permittivity and Born charges with their ground state (32 atoms, 24 k-points, further k-points of its own for the field's response, spin-polarised): 8.8 min on 32 vCPUs (Intel Xeon).", "Together these used 8.2 vCPU-hours."]}}